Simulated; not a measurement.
{"formula": "Pb5Zr3Ti2O15", "space_group": "R3m", "property": "electric field gradients and quadrupole couplings", "method": {"name": "r²SCAN", "program": "dft", "known_error": "In our tests on 74 crystals, 83 quadrupole couplings of various elements lay typically 10% from the measured ones, and within 25% four times in five, though small ones can be far off."}, "notes": ["The gradients are for atoms at rest. Vzz is the tensor's principal value of largest size. A coupling is the size of eQVzz/h, for the isotope's tabulated quadrupole moment Q (Stone, IAEA, INDC(NDS)-0833, 2021). A site's number counts its element's sites in the structure's order.", "Spin–orbit coupling is left out, which can move the gradients at and beside Pb. In our tests it moved some heavy elements' by next to nothing, and Bi's in Bi₂Se₃ by over half.", "The remaining notes are on the crystal's structure and ground state.", "In a wide-gap oxide of Ti, V, Nb, Ta, Mo or W, the gap in r²SCAN is typically 0 to 15% below the measured edge of absorption, by our tests.", "With spin–orbit coupling a gap in r²SCAN is usually too narrow, so it needn't be nearer the real one than the gap without."], "caution": "Some of these results are doubtful; see the notes after them.", "structure": {"cell": {"a": 5.77, "c": 35.955}, "sites": [["Pb", "3a", 0, 0, 0], ["Pb", "3a", 0, 0, 0.1932], ["Pb", "3a", 0, 0, 0.3977], ["Pb", "3a", 0, 0, 0.5971], ["Pb", "3a", 0, 0, 0.7919], ["Zr", "3a", 0, 0, 0.2868], ["Zr", "3a", 0, 0, 0.6895], ["Zr", "3a", 0, 0, 0.8849], ["Ti", "3a", 0, 0, 0.0899], ["Ti", "3a", 0, 0, 0.487], ["O", "9b", 0.1657, 0.8343, 0.511], ["O", "9b", 0.1689, 0.8311, 0.1141], ["O", "9b", 0.1742, 0.8258, 0.9124], ["O", "9b", 0.1749, 0.8251, 0.315], ["O", "9b", 0.177, 0.823, 0.7174]], "relaxed_in": "r²SCAN", "starting_structure": "a calculated one from the Materials Project"}, "values": {"sites": {"Pb1": {"Vzz_1e21_V_per_m2": -29.2, "asymmetry": 0.0}, "Pb2": {"Vzz_1e21_V_per_m2": -21.8, "asymmetry": 0.0}, "Pb3": {"Vzz_1e21_V_per_m2": -24.2, "asymmetry": 0.0}, "Pb4": {"Vzz_1e21_V_per_m2": -25.9, "asymmetry": 0.0}, "Pb5": {"Vzz_1e21_V_per_m2": -15.3, "asymmetry": 0.0}, "Zr1": {"Vzz_1e21_V_per_m2": 0.069, "asymmetry": 0.0, "isotope": "91Zr", "quadrupole_coupling_size_MHz": 0.294, "highest_NQR_line_MHz": 0.088}, "Zr2": {"Vzz_1e21_V_per_m2": 0.45, "asymmetry": 0.0, "isotope": "91Zr", "quadrupole_coupling_size_MHz": 1.9, "highest_NQR_line_MHz": 0.571}, "Zr3": {"Vzz_1e21_V_per_m2": 2.99, "asymmetry": 0.0, "isotope": "91Zr", "quadrupole_coupling_size_MHz": 12.7, "highest_NQR_line_MHz": 3.82}, "Ti1": {"Vzz_1e21_V_per_m2": 2.55, "asymmetry": 0.0, "Vzz_axis": "along c", "isotope": "49Ti", "quadrupole_coupling_size_MHz": 15.2, "highest_NQR_line_MHz": 3.26}, "Ti2": {"Vzz_1e21_V_per_m2": 3.52, "asymmetry": 0.0, "Vzz_axis": "along c", "isotope": "49Ti", "quadrupole_coupling_size_MHz": 21.0, "highest_NQR_line_MHz": 4.5}, "O1": {"Vzz_1e21_V_per_m2": 0.91, "asymmetry": 0.9, "isotope": "17O", "quadrupole_coupling_size_MHz": 0.566, "highest_NQR_line_MHz": 0.152}, "O2": {"Vzz_1e21_V_per_m2": -1.45, "asymmetry": 0.87, "isotope": "17O", "quadrupole_coupling_size_MHz": 0.899, "highest_NQR_line_MHz": 0.243}, "O3": {"Vzz_1e21_V_per_m2": 1.88, "asymmetry": 0.91, "isotope": "17O", "quadrupole_coupling_size_MHz": 1.16, "highest_NQR_line_MHz": 0.312}, "O4": {"Vzz_1e21_V_per_m2": 2.23, "asymmetry": 0.7, "isotope": "17O", "quadrupole_coupling_size_MHz": 1.38, "highest_NQR_line_MHz": 0.384}, "O5": {"Vzz_1e21_V_per_m2": 1.84, "asymmetry": 0.28, "isotope": "17O", "quadrupole_coupling_size_MHz": 1.14, "highest_NQR_line_MHz": 0.336}}}, "ground_state": {"method": "r²SCAN", "program": "dft", "energy_above_hull_meV_per_atom": 38, "magnetic_order": "none"}, "notes_on_the_results": {"notes": ["We haven't compared a gradient at Pb1, Pb2, Pb3, Pb4 and Pb5 with measurement, so the known error doesn't cover it.", "Where the asymmetry is near 1, Vzz's sign and axis say little.", "The remaining notes are on the crystal's structure and ground state.", "Another structure of this formula, one from the Materials Project in space group Cm, lies 7 meV per atom below the crystal."]}, "run_times": {"this_property": ["r²SCAN single point with electric field gradients (25 atoms, 196 k-points): 17 s on 16 vCPUs (AMD EPYC)."]}}